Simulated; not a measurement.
{"formula": "La2Pd2Al", "space_group": "C2/c", "property": "optical response and colour of a metal", "method": {"name": "r²SCAN", "program": "dft", "known_error": "In our tests on 21 metals, its reflectance near 633 nm missed the measured one by 4 percentage points in the median, but by 19 to 28 in copper, TiN and AuAl₂, and in an earlier test by 38 in VN."}, "notes": ["The spectrum is that of independent particles, without local fields or spin–orbit coupling. The free electrons' damping isn't calculated, but taken as 0.1 eV. The transitions between bands are smeared by 0.1 eV, and their lifetimes, which would smooth peaks and dips, are left out.", "A reflectance is a flat surface's at normal incidence, and the colour is that of its mirror reflection in daylight. They and ε are means over polarisations. The film is free-standing and has that mean ε, and the sunlight is AM1.5G. The sphere is far smaller than the wavelength, and a value for a range is a mean over photon energy. The dip is the lowest clear local minimum from 390 to 750 nm, and its place is only rough.", "r²SCAN misplaces the f levels of La, so the transitions from or to them are unreliable.", "The lowest plasmon is taken as the first energy at which ε₁ rises through zero with an ε₂ under 2, or under 5 if that zero is sharp. The strongest peak of energy loss can lie far higher. Over 8 eV ε₁ often grazes zero, so the plasmon can be many eV wide, and another zero could have counted. Its energy hasn't been tested against measurement."], "caution": "The crystal's structure or ground state is in some doubt; see the notes after the results.", "values": {"unscreened_plasma_energy_of_free_electrons_eV": 2.7, "least_unscreened_plasma_energy_over_polarisations_eV": 2.57, "polarisation_of_plasmon_and_onset": "none, as they are those of the mean ε", "lowest_plasmon_eV": 11.68, "interband_onset_eV": null, "reflectance_percent": {"450 nm": 42, "550 nm": 58, "633 nm": 63, "650 nm": 64}, "permittivity_at_633_nm": {"ε1": -8.5, "ε2": 17}, "dip_in_reflectance": {"wavelength_nm": 400, "reflectance_percent": 38}, "interband_ε2": {"0.5 eV": 75, "0.75 eV": 55, "1 eV": 42, "1.25 eV": 34, "1.5 eV": 28, "2 eV": 16, "3 eV": 8.6, "5 eV": 7.6}, "plasmonic_quality_−ε1/ε2_at_633_nm": 0.5, "colour_CIELAB": {"L*": 80, "a*": -1, "b*": 14, "C*": 15}, "sunlight_absorbed_by_an_opaque_piece_percent": 40, "daylight_through_a_10_nm_film_percent": 32, "width_of_hyperbolic_range_eV": 0.0, "absorption_of_a_small_sphere_in_water_um2_per_um3": {"400 to 700 nm": 23, "700 to 1350 nm": 4.5}, "mean_interband_ε2_from_800_to_2500_nm": 45}, "structure": {"cell": {"a": 10.074, "b": 5.777, "c": 8.264, "beta": 104.93}, "sites": [["La", "8f", 0.1489, 0.1466, 0.1496], ["Pd", "8f", 0.1286, 0.3703, 0.5017], ["Al", "4e", 0, 0.648, 0.25]], "relaxed_in": "r²SCAN", "starting_structure": "a calculated one from the Alexandria database"}, "ground_state": {"method": "r²SCAN", "program": "dft", "energy_above_hull_meV_per_atom": 16, "magnetic_order": "none"}, "notes_on_the_results": {"notes": ["The free electrons' plasma energy is 2.70 eV (2.8 perpendicular to the bc plane, 2.7 along c and 2.6 along b). The mean ε₁ first rises through zero at 2.90 eV, but with an ε₂ of 8.6 that is too damped to count as a plasmon. The lowest zero that is sharp, or has little loss, is the plasmon at 11.68 eV.", "Up to 8 eV, the mean ε₂ of the transitions between bands has a local peak of 12 at 3.7 eV. It is already over 1 at 0.3 eV, the lowest energy that is looked at, so no onset is given. A clear window, in which it stays under 1 just above the plasmon, is looked for only where the plasmon lies under 5 eV.", "At 633 nm, depending on the polarisation, the reflectance runs from 60 to 66%, a contrast of 6 points.", "The absorption of a small sphere of it in water has no strong, clear peak between 0.5 and 5 eV, but rises to 69 μm² per μm³ by 5 eV. The sphere's plasmon needs ε₁ near −3.5 and a small ε₂.", "From 2.72 eV to 4.08 eV, ε₁ is negative for one polarisation and positive for another, and that is the widest of several such stretches. But to count as hyperbolic it has to be larger in size than ε₂ in both, and no such range is 0.05 eV wide. Within that stretch it comes nearest at 2.93 eV, where ε is −2.2 + 8.8i at 19° from a and 2.0 + 8.0i at 34° from c.", "The remaining notes are on the crystal's structure and ground state.", "Learned potentials relaxed some other structures of this formula and put them higher, and DFT didn't calculate them, so one may still be lower."]}, "run_times": {"this_property": ["r²SCAN single point with independent-particle optics (10 atoms, 288 k-points, 144-point k-mesh for the optics, 196 bands, k·p interpolation between the k-points): 57 s on 16 vCPUs (AMD EPYC)."]}}